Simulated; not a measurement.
{"series": "Core levels of the products of the adsorption of EtCOOH on Si(100)", "what_changes": "how the surface is ended", "about": "These values are gathered from the members' own records, and the series may have further members that aren't given here. A pair of members is compared in the methods that have both. The methods disagree on it if two put it in opposite orders, each by more than any stated margin, and it's otherwise too close to tell if one is within that margin. Signs are counted likewise. A percentage is null where the mean size is within the margin. Agreement between methods doesn't show that they're right.", "quantities": [{"quantity": "O 1s binding energy from the clean face's vacuum level, in eV", "methods_and_checks": ["Plane-wave PAW DFT in VASP 6.6.1, as the difference of total energies with and without a core hole, corrected on a surface for the hole's periodic images. Each functional takes the same structure, which r²SCAN+rVV10 in our DFT code relaxed, mostly from a learned potential's proposal. Each element's binding energies are tied to one measured line, so the functionals' agreement on their size shows little, and it's their changes between members that test them. The runs have a frozen core, and on our test molecules r²SCAN's 2p shifts of Al, Si, P and S were on average 6 to 7% larger than all-electron PySCF's, by up to 0.6 eV, and some metals' were off by as large a share or more. A small shift whose initial- and final-state parts nearly cancel can be off by a larger one. A member with unlike atoms of an element gives the sort that its note names. Unless the quantity names an element, that atom can be of another element from one member to the next, as the one that binds comes first. Outside metals each face has its own zero, its vacuum level, so a change of binding energy between faces includes that of their potentials, and spectra wouldn't show it as it stands. Members can differ in their site and coverage, and their own records have the known errors."], "members": [{"member": "Si(100)-(2×1), with one Cl on each dimer atom", "note": "1s of O in C3H6O2, bonded to C, and to Si of the surface", "r²SCAN": 537.2, "HSE06": 537.2, "PBEsol": 537.22}, {"member": "Si(100)-(2×1), with one H on each dimer atom", "note": "1s of O in C3H6O2, bonded to C, and to Si of the surface", "r²SCAN": 536.37, "HSE06": 536.3, "PBEsol": 536.43}, {"member": "Si(100)-(2×1), with one OH and one H on each dimer, and every OH on the same side of the row", "note": "1s of O in C3H6O2, bonded to C, and to Si of the surface", "r²SCAN": 536.35, "HSE06": 536.31, "PBEsol": 536.41}], "agreement": {"margin": 0.1, "all methods": {"on_each_member's_sign": {"agree": 3, "disagree": 0}, "on_each_pair's_order": {"agree": 2, "disagree": 0, "too_close_to_tell": 1}}, "HSE06 against r²SCAN": {"on_each_member's_sign": {"agree": 3, "disagree": 0}, "on_each_pair's_order": {"agree": 2, "disagree": 0, "too_close_to_tell": 1}, "mean_difference": -0.0367, "mean_absolute_difference_as_percent_of_the_mean_size": 0.0, "mean_absolute_difference_in_changes_between_members_as_percent_of_their_mean_size": 8.2}, "PBEsol against r²SCAN": {"on_each_member's_sign": {"agree": 3, "disagree": 0}, "on_each_pair's_order": {"agree": 2, "disagree": 0, "too_close_to_tell": 1}, "mean_difference": 0.0467, "mean_absolute_difference_as_percent_of_the_mean_size": 0.0, "mean_absolute_difference_in_changes_between_members_as_percent_of_their_mean_size": 4.7}}}, {"quantity": "shift from free EtCOOH's O bonded to C, in eV", "methods_and_checks": ["Plane-wave PAW DFT in VASP 6.6.1, as the difference of total energies with and without a core hole, corrected on a surface for the hole's periodic images. Each functional takes the same structure, which r²SCAN+rVV10 in our DFT code relaxed, mostly from a learned potential's proposal. Each element's binding energies are tied to one measured line, so the functionals' agreement on their size shows little, and it's their changes between members that test them. The runs have a frozen core, and on our test molecules r²SCAN's 2p shifts of Al, Si, P and S were on average 6 to 7% larger than all-electron PySCF's, by up to 0.6 eV, and some metals' were off by as large a share or more. A small shift whose initial- and final-state parts nearly cancel can be off by a larger one. A member with unlike atoms of an element gives the sort that its note names. Unless the quantity names an element, that atom can be of another element from one member to the next, as the one that binds comes first. Outside metals each face has its own zero, its vacuum level, so a change of binding energy between faces includes that of their potentials, and spectra wouldn't show it as it stands. Members can differ in their site and coverage, and their own records have the known errors."], "members": [{"member": "Si(100)-(2×1), with one Cl on each dimer atom", "note": "1s of O in C3H6O2, bonded to C, and to Si of the surface; counted from free EtCOOH's O bonded to C", "PBEsol": -0.91}, {"member": "Si(100)-(2×1), with one H on each dimer atom", "note": "1s of O in C3H6O2, bonded to C, and to Si of the surface; counted from free EtCOOH's O bonded to C", "HSE06": -1.76}, {"member": "Si(100)-(2×1), with one OH and one H on each dimer, and every OH on the same side of the row", "note": "1s of O in C3H6O2, bonded to C, and to Si of the surface; counted from free EtCOOH's O bonded to C", "HSE06": -1.75, "PBEsol": -1.72}]}, {"quantity": "C 1s binding energy from the clean face's vacuum level, in eV", "methods_and_checks": ["Plane-wave PAW DFT in VASP 6.6.1, as the difference of total energies with and without a core hole, corrected on a surface for the hole's periodic images. Each functional takes the same structure, which r²SCAN+rVV10 in our DFT code relaxed, mostly from a learned potential's proposal. Each element's binding energies are tied to one measured line, so the functionals' agreement on their size shows little, and it's their changes between members that test them. The runs have a frozen core, and on our test molecules r²SCAN's 2p shifts of Al, Si, P and S were on average 6 to 7% larger than all-electron PySCF's, by up to 0.6 eV, and some metals' were off by as large a share or more. A small shift whose initial- and final-state parts nearly cancel can be off by a larger one. A member with unlike atoms of an element gives the sort that its note names. Unless the quantity names an element, that atom can be of another element from one member to the next, as the one that binds comes first. Outside metals each face has its own zero, its vacuum level, so a change of binding energy between faces includes that of their potentials, and spectra wouldn't show it as it stands. Members can differ in their site and coverage, and their own records have the known errors."], "members": [{"member": "Si(100)-(2×1), with one Cl on each dimer atom", "note": "1s of C in C3H6O2, bonded to 2 O and C, and to Si of the surface", "r²SCAN": 292.42, "HSE06": 292.57, "PBEsol": 292.41}, {"member": "Si(100)-(2×1), with one H on each dimer atom", "note": "1s of C in C3H6O2, bonded to 2 O and C, and to Si of the surface", "r²SCAN": 291.83, "HSE06": 291.92, "PBEsol": 291.86}, {"member": "Si(100)-(2×1), with one OH and one H on each dimer, and every OH on the same side of the row", "note": "1s of C in C3H6O2, bonded to 2 O and C, and to Si of the surface", "r²SCAN": 291.71, "HSE06": 291.83, "PBEsol": 291.73}], "agreement": {"margin": 0.1, "all methods": {"on_each_member's_sign": {"agree": 3, "disagree": 0}, "on_each_pair's_order": {"agree": 2, "disagree": 0, "too_close_to_tell": 1}}, "HSE06 against r²SCAN": {"on_each_member's_sign": {"agree": 3, "disagree": 0}, "on_each_pair's_order": {"agree": 2, "disagree": 0, "too_close_to_tell": 1}, "mean_difference": 0.12, "mean_absolute_difference_as_percent_of_the_mean_size": 0.0, "mean_absolute_difference_in_changes_between_members_as_percent_of_their_mean_size": 8.5}, "PBEsol against r²SCAN": {"on_each_member's_sign": {"agree": 3, "disagree": 0}, "on_each_pair's_order": {"agree": 3, "disagree": 0}, "mean_difference": 0.0133, "mean_absolute_difference_as_percent_of_the_mean_size": 0.0, "mean_absolute_difference_in_changes_between_members_as_percent_of_their_mean_size": 5.6}}}, {"quantity": "shift from free EtCOOH's C bonded to 2 O and C, in eV", "methods_and_checks": ["Plane-wave PAW DFT in VASP 6.6.1, as the difference of total energies with and without a core hole, corrected on a surface for the hole's periodic images. Each functional takes the same structure, which r²SCAN+rVV10 in our DFT code relaxed, mostly from a learned potential's proposal. Each element's binding energies are tied to one measured line, so the functionals' agreement on their size shows little, and it's their changes between members that test them. The runs have a frozen core, and on our test molecules r²SCAN's 2p shifts of Al, Si, P and S were on average 6 to 7% larger than all-electron PySCF's, by up to 0.6 eV, and some metals' were off by as large a share or more. A small shift whose initial- and final-state parts nearly cancel can be off by a larger one. A member with unlike atoms of an element gives the sort that its note names. Unless the quantity names an element, that atom can be of another element from one member to the next, as the one that binds comes first. Outside metals each face has its own zero, its vacuum level, so a change of binding energy between faces includes that of their potentials, and spectra wouldn't show it as it stands. Members can differ in their site and coverage, and their own records have the known errors."], "members": [{"member": "Si(100)-(2×1), with one Cl on each dimer atom", "note": "1s of C in C3H6O2, bonded to 2 O and C, and to Si of the surface; counted from free EtCOOH's C bonded to 2 O and C", "r²SCAN": -2.55, "HSE06": -2.63, "PBEsol": -2.47}, {"member": "Si(100)-(2×1), with one H on each dimer atom", "note": "1s of C in C3H6O2, bonded to 2 O and C, and to Si of the surface; counted from free EtCOOH's C bonded to 2 O and C", "r²SCAN": -3.14, "HSE06": -3.28, "PBEsol": -3.02}, {"member": "Si(100)-(2×1), with one OH and one H on each dimer, and every OH on the same side of the row", "note": "1s of C in C3H6O2, bonded to 2 O and C, and to Si of the surface; counted from free EtCOOH's C bonded to 2 O and C", "r²SCAN": -3.26, "HSE06": -3.37, "PBEsol": -3.14}], "agreement": {"margin": 0.1, "all methods": {"on_each_member's_sign": {"agree": 3, "disagree": 0}, "on_each_pair's_order": {"agree": 2, "disagree": 0, "too_close_to_tell": 1}}, "HSE06 against r²SCAN": {"on_each_member's_sign": {"agree": 3, "disagree": 0}, "on_each_pair's_order": {"agree": 2, "disagree": 0, "too_close_to_tell": 1}, "mean_difference": -0.11, "mean_absolute_difference_as_percent_of_the_mean_size": 3.7, "mean_absolute_difference_in_changes_between_members_as_percent_of_their_mean_size": 8.5}, "PBEsol against r²SCAN": {"on_each_member's_sign": {"agree": 3, "disagree": 0}, "on_each_pair's_order": {"agree": 3, "disagree": 0}, "mean_difference": 0.107, "mean_absolute_difference_as_percent_of_the_mean_size": 3.6, "mean_absolute_difference_in_changes_between_members_as_percent_of_their_mean_size": 5.6}}}, {"quantity": "shift from free EtCOOH's O bonded to H and C, in eV", "methods_and_checks": ["Plane-wave PAW DFT in VASP 6.6.1, as the difference of total energies with and without a core hole, corrected on a surface for the hole's periodic images. Each functional takes the same structure, which r²SCAN+rVV10 in our DFT code relaxed, mostly from a learned potential's proposal. Each element's binding energies are tied to one measured line, so the functionals' agreement on their size shows little, and it's their changes between members that test them. The runs have a frozen core, and on our test molecules r²SCAN's 2p shifts of Al, Si, P and S were on average 6 to 7% larger than all-electron PySCF's, by up to 0.6 eV, and some metals' were off by as large a share or more. A small shift whose initial- and final-state parts nearly cancel can be off by a larger one. A member with unlike atoms of an element gives the sort that its note names. Unless the quantity names an element, that atom can be of another element from one member to the next, as the one that binds comes first. Outside metals each face has its own zero, its vacuum level, so a change of binding energy between faces includes that of their potentials, and spectra wouldn't show it as it stands. Members can differ in their site and coverage, and their own records have the known errors."], "members": [{"member": "Si(100)-(2×1), with one Cl on each dimer atom", "note": "1s of O in C3H6O2, bonded to H and C; counted from free EtCOOH's O bonded to H and C", "r²SCAN": -1.72, "HSE06": -1.72, "PBEsol": -1.76}, {"member": "Si(100)-(2×1), with one H on each dimer atom", "note": "1s of O in C3H6O2, bonded to H and C; counted from free EtCOOH's O bonded to H and C", "r²SCAN": -2.47, "HSE06": -2.52, "PBEsol": -2.47}, {"member": "Si(100)-(2×1), with one OH and one H on each dimer, and every OH on the same side of the row", "note": "1s of O in C3H6O2, bonded to H and C; counted from free EtCOOH's O bonded to H and C", "r²SCAN": -2.83, "HSE06": -2.86, "PBEsol": -2.84}], "agreement": {"margin": 0.1, "all methods": {"on_each_member's_sign": {"agree": 3, "disagree": 0}, "on_each_pair's_order": {"agree": 3, "disagree": 0}}, "HSE06 against r²SCAN": {"on_each_member's_sign": {"agree": 3, "disagree": 0}, "on_each_pair's_order": {"agree": 3, "disagree": 0}, "mean_difference": -0.0267, "mean_absolute_difference_as_percent_of_the_mean_size": 1.1, "mean_absolute_difference_in_changes_between_members_as_percent_of_their_mean_size": 4.5}, "PBEsol against r²SCAN": {"on_each_member's_sign": {"agree": 3, "disagree": 0}, "on_each_pair's_order": {"agree": 3, "disagree": 0}, "mean_difference": -0.0167, "mean_absolute_difference_as_percent_of_the_mean_size": 0.7, "mean_absolute_difference_in_changes_between_members_as_percent_of_their_mean_size": 3.6}}}, {"quantity": "shift from free EtCOOH's C bonded to 2 H and 2 C, in eV", "methods_and_checks": ["Plane-wave PAW DFT in VASP 6.6.1, as the difference of total energies with and without a core hole, corrected on a surface for the hole's periodic images. Each functional takes the same structure, which r²SCAN+rVV10 in our DFT code relaxed, mostly from a learned potential's proposal. Each element's binding energies are tied to one measured line, so the functionals' agreement on their size shows little, and it's their changes between members that test them. The runs have a frozen core, and on our test molecules r²SCAN's 2p shifts of Al, Si, P and S were on average 6 to 7% larger than all-electron PySCF's, by up to 0.6 eV, and some metals' were off by as large a share or more. A small shift whose initial- and final-state parts nearly cancel can be off by a larger one. A member with unlike atoms of an element gives the sort that its note names. Unless the quantity names an element, that atom can be of another element from one member to the next, as the one that binds comes first. Outside metals each face has its own zero, its vacuum level, so a change of binding energy between faces includes that of their potentials, and spectra wouldn't show it as it stands. Members can differ in their site and coverage, and their own records have the known errors."], "members": [{"member": "Si(100)-(2×1), with one Cl on each dimer atom", "note": "1s of C in C3H6O2, bonded to 2 H and 2 C; counted from free EtCOOH's C bonded to 2 H and 2 C", "r²SCAN": -1.24, "HSE06": -1.23, "PBEsol": -1.27}, {"member": "Si(100)-(2×1), with one H on each dimer atom", "note": "1s of C in C3H6O2, bonded to 2 H and 2 C; counted from free EtCOOH's C bonded to 2 H and 2 C", "r²SCAN": -1.72, "HSE06": -1.76, "PBEsol": -1.72}, {"member": "Si(100)-(2×1), with one OH and one H on each dimer, and every OH on the same side of the row", "note": "1s of C in C3H6O2, bonded to 2 H and 2 C; counted from free EtCOOH's C bonded to 2 H and 2 C", "r²SCAN": -1.94, "HSE06": -1.96, "PBEsol": -1.94}], "agreement": {"margin": 0.1, "all methods": {"on_each_member's_sign": {"agree": 3, "disagree": 0}, "on_each_pair's_order": {"agree": 3, "disagree": 0}}, "HSE06 against r²SCAN": {"on_each_member's_sign": {"agree": 3, "disagree": 0}, "on_each_pair's_order": {"agree": 3, "disagree": 0}, "mean_difference": -0.0167, "mean_absolute_difference_as_percent_of_the_mean_size": 1.4, "mean_absolute_difference_in_changes_between_members_as_percent_of_their_mean_size": 7.1}, "PBEsol against r²SCAN": {"on_each_member's_sign": {"agree": 3, "disagree": 0}, "on_each_pair's_order": {"agree": 3, "disagree": 0}, "mean_difference": -0.01, "mean_absolute_difference_as_percent_of_the_mean_size": 0.6, "mean_absolute_difference_in_changes_between_members_as_percent_of_their_mean_size": 4.3}}}, {"quantity": "shift from free EtCOOH's C bonded to 3 H and C, in eV", "methods_and_checks": ["Plane-wave PAW DFT in VASP 6.6.1, as the difference of total energies with and without a core hole, corrected on a surface for the hole's periodic images. Each functional takes the same structure, which r²SCAN+rVV10 in our DFT code relaxed, mostly from a learned potential's proposal. Each element's binding energies are tied to one measured line, so the functionals' agreement on their size shows little, and it's their changes between members that test them. The runs have a frozen core, and on our test molecules r²SCAN's 2p shifts of Al, Si, P and S were on average 6 to 7% larger than all-electron PySCF's, by up to 0.6 eV, and some metals' were off by as large a share or more. A small shift whose initial- and final-state parts nearly cancel can be off by a larger one. A member with unlike atoms of an element gives the sort that its note names. Unless the quantity names an element, that atom can be of another element from one member to the next, as the one that binds comes first. Outside metals each face has its own zero, its vacuum level, so a change of binding energy between faces includes that of their potentials, and spectra wouldn't show it as it stands. Members can differ in their site and coverage, and their own records have the known errors."], "members": [{"member": "Si(100)-(2×1), with one Cl on each dimer atom", "note": "1s of C in C3H6O2, bonded to 3 H and C; counted from free EtCOOH's C bonded to 3 H and C", "r²SCAN": -0.71, "HSE06": -0.71, "PBEsol": -0.75}, {"member": "Si(100)-(2×1), with one H on each dimer atom", "note": "1s of C in C3H6O2, bonded to 3 H and C; counted from free EtCOOH's C bonded to 3 H and C", "r²SCAN": -0.96, "HSE06": -0.99, "PBEsol": -0.98}, {"member": "Si(100)-(2×1), with one OH and one H on each dimer, and every OH on the same side of the row", "note": "1s of C in C3H6O2, bonded to 3 H and C; counted from free EtCOOH's C bonded to 3 H and C", "r²SCAN": -1.62, "HSE06": -1.63, "PBEsol": -1.66}], "agreement": {"margin": 0.1, "all methods": {"on_each_member's_sign": {"agree": 3, "disagree": 0}, "on_each_pair's_order": {"agree": 3, "disagree": 0}}, "HSE06 against r²SCAN": {"on_each_member's_sign": {"agree": 3, "disagree": 0}, "on_each_pair's_order": {"agree": 3, "disagree": 0}, "mean_difference": -0.0133, "mean_absolute_difference_as_percent_of_the_mean_size": 1.2, "mean_absolute_difference_in_changes_between_members_as_percent_of_their_mean_size": 3.3}, "PBEsol against r²SCAN": {"on_each_member's_sign": {"agree": 3, "disagree": 0}, "on_each_pair's_order": {"agree": 3, "disagree": 0}, "mean_difference": -0.0333, "mean_absolute_difference_as_percent_of_the_mean_size": 3.0, "mean_absolute_difference_in_changes_between_members_as_percent_of_their_mean_size": 2.2}}}, {"quantity": "shift from the substrate's own line, of a surface atom that the species has changed, in eV", "methods_and_checks": ["Plane-wave PAW DFT in VASP 6.6.1, as the difference of total energies with and without a core hole, corrected on a surface for the hole's periodic images. Each functional takes the same structure, which r²SCAN+rVV10 in our DFT code relaxed, mostly from a learned potential's proposal. Each element's binding energies are tied to one measured line, so the functionals' agreement on their size shows little, and it's their changes between members that test them. The runs have a frozen core, and on our test molecules r²SCAN's 2p shifts of Al, Si, P and S were on average 6 to 7% larger than all-electron PySCF's, by up to 0.6 eV, and some metals' were off by as large a share or more. A small shift whose initial- and final-state parts nearly cancel can be off by a larger one. A member with unlike atoms of an element gives the sort that its note names. Unless the quantity names an element, that atom can be of another element from one member to the next, as the one that binds comes first. Outside metals each face has its own zero, its vacuum level, so a change of binding energy between faces includes that of their potentials, and spectra wouldn't show it as it stands. Members can differ in their site and coverage, and their own records have the known errors."], "members": [{"member": "Si(100)-(2×1), with one Cl on each dimer atom", "note": "2p3/2 of surface Si bonded to Cl and 2 Si, and to O of the species", "r²SCAN": 1.51, "HSE06": 1.5, "PBEsol": 1.34}, {"member": "Si(100)-(2×1), with one H on each dimer atom", "note": "2p3/2 of surface Si bonded to H and 2 Si, and to O of the species", "r²SCAN": 1.15, "HSE06": 1.13, "PBEsol": 1.0}, {"member": "Si(100)-(2×1), with one OH and one H on each dimer, and every OH on the same side of the row", "note": "2p3/2 of surface Si bonded to O and 2 Si, and to O of the species", "PBEsol": 1.53}]}]}